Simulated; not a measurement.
{"formula": "LiGdF4", "space_group": "I4_1/a", "property": "the electronic and static permittivities, Born charges and optical vibrations at Γ", "method": {"name": "the dielectric response, starting from the crystal as relaxed in RPBE", "program": "our DFT code", "run_in": "RPBE", "as_run": ["Our DFT code calculated the response to a field and the vibrations at Γ by perturbation theory in RPBE, for the relaxed crystal, in its magnetic order."], "by_quantity": ["birefringence: RPBE, of the electrons alone, at long wavelengths; in size", "refractive index: RPBE, of the electrons alone, at long wavelengths"], "in_general": "Perturbation theory gives the electronic permittivity and, except in most magnets, the Born charges. Where it can't take the ground state's functional, another stands in. Harmonic vibrations give the ions' part. Against measurements, r²SCAN's electronic permittivity was typically 5% off (HSE06's 2%), at worst 31% high or 66% low, and the top frequency 3%. Across 120 crystals, r²SCAN's static permittivity was typically 4% off below 20, and 21% above. Our DFT code gives the electrons' response and force constants. A repeat uses VASP. Our own scripts take slopes where runs give only forces or Berry phases, impose symmetry and sum rules, find the modes, and apply Gonze and Lee's formulas."}, "notes": ["Our DFT code calculated the response to a field and the vibrations at Γ by perturbation theory in RPBE, for the relaxed crystal, in its magnetic order."], "values": {"electronic_permittivity": 2.36, "static_permittivity": 9.9, "refractive_index": 1.537, "birefringence": 0.043, "lowest_optical_vibration_at_Γ_in_cm⁻¹": 118, "highest_vibration_at_Γ_without_the_longitudinal_shift_in_cm⁻¹": 406, "highest_vibration_at_Γ_with_the_longitudinal_shift_in_cm⁻¹": 504}, "structure": {"origin_choice": 2, "cell": {"a": 5.371, "c": 11.213}, "sites": [["Li", "4a", 0, 0.25, 0.125], ["Gd", "4b", 0, 0.25, 0.625], ["F", "16f", 0.165, 0.0321, 0.7952]], "relaxed_in": "RPBE", "starting_structure": "a calculated one, made by putting other elements into a structure from the Materials Project or the Crystallography Open Database and relaxing it with the learned potential PET-OMat"}, "notes_on_the_results": {"notes": ["Electronic permittivity ε∞, with the ions held: 2.32 in the plane of a and b and 2.45 along c, with a mean of 2.36. Well below the gap and above the vibrations, the mean gives a refractive index of 1.537, and the birefringence is 0.043, with the higher index for a field along c.", "Born charges in e, as means over directions: Li +1.13, Gd +3.69, F −1.20 (principal values −1.70, −1.19 and −0.72).", "Static permittivity, with the ions free and the cell held: 9.45 in the plane of a and b and 10.7 along c, with a mean of 9.86. Of the 7.49 that the ions add to the mean, 2.17 comes from the vibration at 132 cm⁻¹ (kinetic energy 88% F and 11% Gd), 2.04 from that at 174 cm⁻¹ (69% F and 30% Gd) and 1.26 from that at 229 cm⁻¹ (83% F and 13% Gd). The polar vibrations' mean frequency, weighted by what each adds and taken over inverse squares, is 178 cm⁻¹.", "Optical vibrations at Γ, without the longitudinal shift, run from 118 to 406 cm⁻¹, and number 33. The lowest one's kinetic energy is 84% Gd and 15% F, and the highest one's 100% F. With the field that a long polar wave brings, the highest frequency in any direction is 504 cm⁻¹, and that vibration's kinetic energy is 56% Li and 39% F."]}, "run_times": {"this_calculation": ["Our DFT code, RPBE DFPT Γ-point phonons, permittivity and Born charges with their ground state (12 atoms, 75 k-points, spin-polarised): 84 s on 16 vCPUs (AMD EPYC)."]}}